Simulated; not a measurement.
{"property": "core-level binding energies and their shifts (XPS)", "surface": "bare cubic TaN(100), distorted", "species": "SiMe2(NMe2)2 (bis(dimethylamino)dimethylsilane), adsorbed whole. 2 of its N are each bonded to 1 Ta of the surface; its Si is bonded to 1 N of the surface; 1 of its H is bonded to 1 Ta of the surface; 1 of its C is bonded to 1 Ta of the surface.", "series": ["Core levels after adsorption of SiMe2(NMe2)2 on the bare (100) faces of cubic nitrides and carbides, changing the compound"], "slab": "The slab was cut from the bulk crystal, with 3 atomic layers. The lowest is held at the bulk's places. The best arrangements from annealing with the learned potential PET-MAD-S were at most 0.01 eV lower in DFT. Here its cell has 48 Ta, 50 N, Si, 6 C and 18 H in all, on 1.54 nm², which makes 0.65 of the added species per nm². Real cubic TaN has vacancies. This perfect, thin slab distorts, which lifts one top N in four and lowers the energy by about 0.17 eV for each top Ta. That pattern is this cell's, not a measured one, and an adsorbate can change it. The clean face is metastable, as a rearranged form of a slab of 64 atoms lies about 0.9 eV lower in r²SCAN+rVV10.", "definition": "A binding energy is the energy that takes one electron out of that atom's core shell, with the other electrons relaxed and the nuclei held, as in the main line of an X-ray photoelectron spectrum (XPS). It counts from the Fermi level. For a shift from a gas, the clean face's work function is added. A shift is this line less the other, so that a positive one is a higher binding energy. Its initial-state part is the change in the depth of the shell's Kohn–Sham level without a hole, and its final-state part is the rest, which is negative where the hole is better screened. Satellites, multiplets and vibrations are left out.", "method": "Plane-wave PAW DFT in VASP 6.6.1, in r²SCAN, RPBE and PBEsol, all on that one structure, with a cutoff of 450 eV, real-space projectors, Gaussian smearing of 0.15 eV, a Γ-centred 3×3 mesh, and the Coulomb kernel cut off across the vacuum. The PAW files are Ta_pv, N_GW, Si_GW, C and H. Each energy is the difference of two self-consistent total energies, with and without the hole (ΔSCF). The hole is spherical and has no spin, and the rest of the core is frozen. The runs have no spin. The electron goes to the Fermi level. Our own classical correction, for a charge and its mirror image with the calculated dipole, takes out the repulsion of the hole's periodic images. Charges are Bader's, from critic2, and count the hole's own. They're only a rough guide to a shift, since a hole makes its atom's basin swell, and the border between two atoms of one element moves easily. So a species' gain of Bader electrons overstates what the hole draws from the slab, most of all where its atom is bonded to the surface. A bond here is a distance within about 0.4 Å of the sum of two covalent radii.", "scale": "The calculation gives only differences, so each functional is made to match one measured line of each element, which no shift depends on: Si 2p3/2 at 107.1 eV in SiH4 gas (our estimate from the 107.3 eV that Ozaki et al., 2016 give for Si 2p, which we take for the doublet's centre); N 1s at 405.52 eV in NH3 gas (as given by Jana and Herbert, 2023); C 1s at 290.84 eV in CH4 gas (as given by Wang and Chong, 2025); Ta 4f7/2 at 21.6 eV from the Fermi level in tantalum (as given by the X-Ray Data Booklet).", "known_errors": "Our lab check was on faces of metals, clean and with atoms or small molecules. r²SCAN missed 19 measured shifts of the substrate's own top atoms by 0.07 eV on average, or 20% of their mean size (RPBE by 0.06 eV and PBEsol by 0.06 eV), and by 0.1 at most, and had the right sign in 15 of the 15 of 0.2 eV or more. It missed 34 binding energies by 0.20 eV on average, or 0.05% (RPBE by 0.26 eV and PBEsol by 0.27 eV), and by 0.7 at most. In a change of those from one species or surface to another it missed by 0.29 eV, or 23% of the changes' mean size. That met our own marks. It had no case like this one, with such a species on this sort of substrate, so these values' errors may be larger. The scale of Ta is set in a metallic crystal, and carries over to other materials less well. On such scales r²SCAN's binding energies of gases were off from measurements by -0.1 to +0.1 eV for Sn, -1.2 to -0.3 eV for Ti, -1.1 to -0.3 eV for Cr, +0.3 to +0.4 eV for Fe and +0.2 to +0.9 eV for Co (at most 0.3%), and no other element was tested. A distance between such a line and another element's has that error too, and shifts between like compounds should be surer. On the molecules by which we chose the PAW files, r²SCAN's shifts differed on average from those of all-electron PySCF, whose whole core relaxes, by 0.18 eV for Si (7%; 6 molecules; 0.11 eV in the final-state part alone), 0.04 eV for N (1%; 8 molecules; 0.02 eV in the final-state part alone), 0.05 eV for C (1%; 10 molecules; 0.03 eV in the final-state part alone) and 0.19 eV for Ta (6%; 3 molecules; 0.07 eV in the final-state part alone). In tests on Al, Cu or Ru, a line moved by 0.02 eV on average and 0.07 at most with the holes twice as far apart, at the same coverage (6 holes, in PBEsol); by 0.01 eV on average and 0.02 at most with a finer k-mesh (6 holes, in PBEsol); by 0.04 eV on average and 0.14 at most with a cutoff of 600 eV and exact projectors (6 holes, in r²SCAN). At the top of a tall species the holes' distance moved one by 0.11 eV. No thicker slab of a metal was tested. No shift of a surface species from a free molecule was checked against measurements, and such a one also has the error of the face's vacuum level. The lines are for this coverage, and include the field of the species in the other cells. In three PBEsol tests outside metals, a quarter of the coverage moved a line by 0.14 to 0.37 eV, or 14 to 27% of the species' change to the vacuum level. A line also depends on its structure: bonds 0.02 Å shorter moved one molecule's Hf 4f by 0.22 eV.", "doubts_on_the_structure": ["It counts as whole, but has 2 Si–N bonds stretched by over 18%, and so has gone part of the way to a reaction."], "substrate": {"about": "Its own lines are of a hole in a supercell of 128 atoms of the bulk crystal, at the slab's calculated lattice. The scales' crystals have lattices of their own, so even a pure metal's line can differ a little from the one that sets its scale.", "doubt": "Ta's levels in the clean slab's middle lie 0.8 eV higher than the bulk's, from the Fermi level in r²SCAN. So the slab is probably too thin, or too distorted, and its lines and shifts may be off by as much.", "binding_energy_eV": {"Ta 4f7/2": {"r²SCAN": 24.02, "RPBE": 23.92, "PBEsol": 23.89}, "N 1s": {"r²SCAN": 398.42, "RPBE": 398.45, "PBEsol": 398.64}}, "clean_face's_work_function_eV": {"r²SCAN": 3.28, "RPBE": 3.18, "PBEsol": 3.49}, "work_function_with_the_species_in_r²SCAN_eV": 2.71}, "lines": [{"line": "Si 2p3/2", "atom": "Si1", "which_is": "Si in SiMe2(NMe2)2, bonded to 2 C and 2 N, and to N of the surface", "atoms_like_it_with_itself": 1, "bond_lengths_ang": {"C": [1.89, 1.9], "N": [2.06, 2.06], "surface N": [1.78]}, "height_over_the_clean_face's_outermost_heavy_atom_ang": 2.0, "binding_energy_eV": {"r²SCAN": 101.83, "RPBE": 101.72, "PBEsol": 101.63}, "shifts": [{"from": "free SiMe2(NMe2)2's Si bonded to 2 N and 2 C", "eV": {"r²SCAN": -0.83, "RPBE": -0.95, "PBEsol": -0.78}, "initial-state_part_in_r²SCAN_eV": 1.5, "final-state_part_in_r²SCAN_eV": -2.33}], "in_r²SCAN": {"bader_charge_without_and_with_the_hole_e": [2.84, 2.12], "species'_gain_of_bader_electrons_with_the_hole": 0.72, "correction_for_the_hole's_images_already_included_eV": -0.02}}, {"line": "N 1s", "atom": "N2", "which_is": "N in SiMe2(NMe2)2, bonded to 2 C and Si, and to Ta of the surface", "atoms_like_it_with_itself": 2, "bond_lengths_ang": {"C": [1.47, 1.47], "Si": [2.06], "surface Ta": [2.29]}, "height_over_the_clean_face's_outermost_heavy_atom_ang": 1.8, "doubt": "With a hole in every cell the work function is under 2 eV, so the species probably draws too many electrons. In one such test, putting the holes twice as far apart cut those by 30%, and the line by 0.11 eV.", "binding_energy_eV": {"r²SCAN": 399.37, "RPBE": 399.34, "PBEsol": 399.4}, "shifts": [{"from": "the substrate's own line", "eV": {"r²SCAN": 0.95, "RPBE": 0.89, "PBEsol": 0.76}, "initial-state_part_in_r²SCAN_eV": -0.42, "final-state_part_in_r²SCAN_eV": 1.37}, {"from": "free SiMe2(NMe2)2's N bonded to 2 C and Si", "eV": {"r²SCAN": -1.0, "RPBE": -1.08, "PBEsol": -0.93}, "initial-state_part_in_r²SCAN_eV": 1.33, "final-state_part_in_r²SCAN_eV": -2.33}], "in_r²SCAN": {"bader_charge_without_and_with_the_hole_e": [-1.36, -1.24], "species'_gain_of_bader_electrons_with_the_hole": 0.43, "correction_for_the_hole's_images_already_included_eV": -0.03}}, {"line": "C 1s", "atom": "C3", "which_is": "C in SiMe2(NMe2)2, bonded to 3 H and Si, and to Ta of the surface", "atoms_like_it_with_itself": 1, "bond_lengths_ang": {"H": [1.09, 1.09, 1.1], "Si": [1.9], "surface Ta": [2.81]}, "height_over_the_clean_face's_outermost_heavy_atom_ang": 2.1, "binding_energy_eV": {"r²SCAN": 285.37, "RPBE": 285.28, "PBEsol": 285.21}, "shifts": [{"from": "free SiMe2(NMe2)2's C bonded to 3 H and Si", "eV": {"r²SCAN": -0.93, "RPBE": -1.09, "PBEsol": -0.93}, "initial-state_part_in_r²SCAN_eV": 1.28, "final-state_part_in_r²SCAN_eV": -2.21}], "in_r²SCAN": {"bader_charge_without_and_with_the_hole_e": [-0.72, -1.42], "species'_gain_of_bader_electrons_with_the_hole": 0.45, "correction_for_the_hole's_images_already_included_eV": -0.02}}, {"line": "C 1s", "atom": "C4", "which_is": "C in SiMe2(NMe2)2, bonded to 3 H and N", "atoms_like_it_with_itself": 4, "bond_lengths_ang": {"H": [1.09, 1.1, 1.1], "N": [1.47]}, "height_over_the_clean_face's_outermost_heavy_atom_ang": 2.3, "doubt": "With a hole in every cell the work function is under 2 eV, so the species probably draws too many electrons. In one such test, putting the holes twice as far apart cut those by 30%, and the line by 0.11 eV.", "binding_energy_eV": {"r²SCAN": 286.32, "RPBE": 286.22, "PBEsol": 286.1}, "shifts": [{"from": "free SiMe2(NMe2)2's C bonded to 3 H and N", "eV": {"r²SCAN": -1.44, "RPBE": -1.56, "PBEsol": -1.42}, "initial-state_part_in_r²SCAN_eV": 0.73, "final-state_part_in_r²SCAN_eV": -2.17}], "in_r²SCAN": {"bader_charge_without_and_with_the_hole_e": [0.31, -0.82], "species'_gain_of_bader_electrons_with_the_hole": 0.44, "range_of_the_like_atoms'_initial-state_shifts_from_this_one_eV": [-0.03, 0.06], "correction_for_the_hole's_images_already_included_eV": -0.03}}, {"line": "C 1s", "atom": "C5", "which_is": "C in SiMe2(NMe2)2, bonded to 3 H and Si", "atoms_like_it_with_itself": 1, "bond_lengths_ang": {"H": [1.09, 1.09, 1.09], "Si": [1.89]}, "height_over_the_clean_face's_outermost_heavy_atom_ang": 3.8, "doubt": "With a hole in every cell the work function is under 2 eV, so the species probably draws too many electrons. In one such test, putting the holes twice as far apart cut those by 30%, and the line by 0.11 eV.", "binding_energy_eV": {"r²SCAN": 285.41, "RPBE": 285.29, "PBEsol": 285.24}, "shifts": [{"from": "free SiMe2(NMe2)2's C bonded to 3 H and Si", "eV": {"r²SCAN": -0.89, "RPBE": -1.08, "PBEsol": -0.91}, "initial-state_part_in_r²SCAN_eV": 0.79, "final-state_part_in_r²SCAN_eV": -1.68}], "in_r²SCAN": {"bader_charge_without_and_with_the_hole_e": [-0.64, -1.4], "species'_gain_of_bader_electrons_with_the_hole": 0.57, "correction_for_the_hole's_images_already_included_eV": -0.06}}, {"line": "Ta 4f7/2", "atom": "Ta6", "which_is": "surface Ta bonded to 5 N and H, and to C of the species", "atoms_like_it_with_itself": 1, "bond_lengths_ang": {"N": [2.16, 2.22, 2.26, 2.33, 2.34], "H": [2.27], "species C": [2.81]}, "height_over_the_clean_face's_outermost_heavy_atom_ang": -0.7, "binding_energy_eV": {"r²SCAN": 23.83, "RPBE": 23.7, "PBEsol": 23.67}, "shifts": [{"from": "the substrate's own line", "eV": {"r²SCAN": -0.19, "RPBE": -0.22, "PBEsol": -0.22}, "initial-state_part_in_r²SCAN_eV": -0.31, "final-state_part_in_r²SCAN_eV": 0.12}], "in_r²SCAN": {"bader_charge_without_and_with_the_hole_e": [1.64, 1.15], "correction_for_the_hole's_images_already_included_eV": 0.0}}, {"line": "N 1s", "atom": "N7", "which_is": "surface N bonded to 4 Ta, and to Si of the species", "atoms_like_it_with_itself": 1, "bond_lengths_ang": {"Ta": [2.16, 2.2, 2.21, 2.33], "species Si": [1.78]}, "height_over_the_clean_face's_outermost_heavy_atom_ang": 0.3, "binding_energy_eV": {"r²SCAN": 398.08, "RPBE": 398.12, "PBEsol": 398.27}, "shifts": [{"from": "the substrate's own line", "eV": {"r²SCAN": -0.35, "RPBE": -0.33, "PBEsol": -0.37}, "initial-state_part_in_r²SCAN_eV": -0.68, "final-state_part_in_r²SCAN_eV": 0.33}], "in_r²SCAN": {"bader_charge_without_and_with_the_hole_e": [-1.84, -1.53], "correction_for_the_hole's_images_already_included_eV": 0.0}}, {"line": "Ta 4f7/2", "atom": "Ta8", "which_is": "surface Ta bonded to 5 N, and to N of the species", "atoms_like_it_with_itself": 2, "bond_lengths_ang": {"N": [2.2, 2.24, 2.24, 2.28, 2.32], "species N": [2.29]}, "height_over_the_clean_face's_outermost_heavy_atom_ang": -0.6, "binding_energy_eV": {"r²SCAN": 23.85, "RPBE": 23.7, "PBEsol": 23.65}, "shifts": [{"from": "the substrate's own line", "eV": {"r²SCAN": -0.17, "RPBE": -0.22, "PBEsol": -0.24}, "initial-state_part_in_r²SCAN_eV": -0.29, "final-state_part_in_r²SCAN_eV": 0.12}], "in_r²SCAN": {"bader_charge_without_and_with_the_hole_e": [1.85, 1.33], "range_of_the_like_atoms'_initial-state_shifts_from_this_one_eV": [0.0, 0.05], "correction_for_the_hole's_images_already_included_eV": 0.0}}], "agreement_of_the_functionals": {"shifts_whose_sign_they_agree_on": 9, "shifts_whose_sign_they_disagree_on": 0, "their_mean_span": "0.13 eV, or 17% of the shifts' mean size"}, "clean_face's_top_atoms'_binding_energies_in_r²SCAN_eV": ["N bonded to 5 Ta, 0.0 Å deep: 397.65", "Ta bonded to 5 N, 0.7 Å deep: 23.85", "N bonded to 5 Ta, 0.6 Å deep: 397.33"], "structure": {"about": "In Å, with z along the outward normal. The atoms with lines are numbered, and the rest of the species and the slab's nearest atoms follow.", "cell_ang": [[12.409, 0.0, 0.0], [0.0, 12.409, 0.0], [0.0, 0.0, 20.0]], "atoms": ["Si1 0.00 0.00 0.00", "N2 1.68 -1.17 -0.23", "C3 -1.29 -1.38 0.16", "C4 -0.78 2.81 0.36", "C5 0.44 0.50 1.77", "Ta6 -1.16 -1.22 -2.65", "N7 0.32 0.32 -1.72", "Ta8 -1.21 1.68 -2.54", "H -0.46 0.81 2.29", "H 0.85 -0.37 2.30", "H 1.17 1.30 1.85", "H -0.85 -2.36 0.35", "H -2.09 -1.54 -0.60", "H -1.89 -1.12 1.04", "C 2.85 -0.43 0.30", "C 1.72 -2.48 0.42", "H 3.79 -0.88 -0.06", "H 2.84 0.61 -0.03", "H 2.86 -0.46 1.39", "H 2.69 -2.96 0.26", "H 0.96 -3.14 0.00", "H 1.56 -2.40 1.50", "N -1.31 1.57 -0.25", "C -2.65 1.39 0.31", "H 0.26 2.96 0.10", "H -0.89 2.79 1.45", "H -1.35 3.68 -0.01", "H -3.15 0.52 -0.13", "H -3.27 2.28 0.11", "H -2.62 1.27 1.40", "N -1.36 -1.14 -4.80", "Ta 1.69 1.69 -2.67", "Ta 1.69 -1.21 -2.52", "N 0.28 -2.90 -2.40", "N 0.29 3.35 -2.39", "N -2.91 0.22 -2.56", "N -1.35 1.60 -4.82", "N -2.84 3.33 -2.55", "N -2.83 -2.87 -2.57", "N 3.36 0.24 -2.58", "Ta 0.31 0.23 -4.63", "Ta 0.09 -2.86 -4.69", "N -9.06 -2.88 -2.55", "Ta -7.38 -1.44 -2.67", "Ta -1.18 4.97 -2.68", "Ta 0.09 3.32 -4.70", "Ta -2.64 -2.89 -4.74", "Ta -2.63 3.33 -4.73", "Ta -4.54 1.86 -2.68", "Ta 1.67 -4.56 -2.67", "Ta -3.07 0.23 -4.73", "Ta -4.54 -1.41 -2.68", "Ta -1.19 -4.53 -2.68", "N 0.23 -5.98 -1.96"]}, "run_times": ["the ground state of a slab in VASP, in PBEsol and then RPBE and then r²SCAN (123 atoms): 2,434 s on 16 vCPUs (AMD EPYC).", "a core hole of a slab in VASP, in PBEsol and then RPBE and then r²SCAN, 8 runs (123 atoms): 2,193 to 4,711 s each on 16 vCPUs (AMD EPYC)."]}